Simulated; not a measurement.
{"title": "H₂O(g) → OH* + H*, at the two atoms of one dimer (bare In and bare P) on InP(001)-2×4 with mixed dimers", "sort": "dissociative adsorption", "process": "epitaxy on InP from the vapour, or its doping, pretreatment or contamination", "equation": "H₂O(g) → OH* + H*", "surface": "InP(001)-2×4 with mixed dimers: one In–P dimer on a whole layer of paired In atoms. It is clean. The site is the two atoms of one dimer (In and P), which are bare. In the equation, * marks a group on the surface.", "molecules": ["water"], "series": [{"series": "dissociative adsorption, as the reaction changes (crystal: InP; face: (001)-2×4 with mixed dimers; cover of the other sites: none; at the two atoms of one dimer (bare In and bare P))", "what_changes": "the reaction", "here": "H₂O(g) → OH* + H*"}, {"series": "dissociative adsorption, as the crystal changes (reaction: H₂O(g) → OH* + H*; face: (001)-2×4 with mixed dimers; cover of the other sites: none; site: the two atoms of one dimer)", "what_changes": "the crystal", "here": "InP, at the two atoms of one dimer (bare In and bare P)"}, {"series": "dissociative adsorption, as the face changes (reaction: H₂O(g) → OH* + H*; crystal: InP; cover of the other sites: none)", "what_changes": "the face", "here": "(001)-2×4 with mixed dimers, at the two atoms of one dimer (bare In and bare P)"}], "method": {"slab": "The slab has 7 atomic layers, and was built at the bulk's r²SCAN+rVV10 lattice constants. Its lowest two layers are held, as is the underside's ending of H on three dangling bonds in four. The top's reconstruction and cover were chosen, and weren't tested against others. For this record DFT relaxed all but the 56 held atoms of the slab's 124 (In₅₀P₅₀H₂₄), in a periodic cell of 16.65 by 16.65 Å at 90° (2.77 nm²) that is 25 Å high.", "dft": "Plane-wave PAW DFT in our DFT code, with a cutoff of 540 eV (around which the plane waves fade out), the single k-point (0.25, 0.25), Gaussian smearing of 0.02 eV and a dipole correction. Each gas is one molecule in a box, at the same cutoff. Structures were converged on r²SCAN+rVV10's own forces, to 0.03 eV/Å unless a doubt says otherwise, by our optimiser, in which a learned potential only chooses the next point. Each energy is then a single point with a search for lower electronic states, magnetic ones included. The values in HSE06-D3(BJ), rev-vdW-DF2, RPBE and ωB97M-V are such single points on r²SCAN+rVV10's structures, and not those methods' own minima or saddles. RPBE has no dispersion term, so can put a state that dispersion binds, as it does a large adsorbed molecule, far too high.", "search": "Paths were searched with the potential PET-MAD (PET-MAD-S 1.6, learned from r²SCAN without spin), with D3(BJ) added. From 2 choices of reacting atoms it relaxed 97 poses with the bonds half made, tried to climb from 16 of them to saddles, and drove the bonds from 10 other starts, and found 23 paths, repeats included. The choices were of these sorts: OH goes to the In atom and H to the P atom; OH goes to the P atom and H to the In atom. One of the lowest paths was then tried in DFT. Each saddle has a negative curvature in DFT, and was followed down on both sides. A lower path, or another reaction altogether, may exist. Any barrier between the gas and the path's start wasn't searched for in DFT.", "zero_point_terms": "They are harmonic, from the vibrations of 9 atoms at and around the reacting bonds, with all the others held. Each is for r²SCAN+rVV10's own states, and needn't suit a method whose value is between others.", "warnings": "The optimiser's points go through the program's interface for dynamics, which can warn of a trajectory's energy whenever the search jumps to an unrelated structure. A real change of electronic state at a given structure shows against its single point, and is then listed as a doubt."}, "known_errors": ["This sort of step missed our check against measurements. Against 3 measured activation energies of hydrides' and HCl's sticking on Si(001) and Ge(001), with zero-point terms added and the lowest of our mechanisms for each, r²SCAN+rVV10 was off by 0.33 eV on average (98% of their mean size), and too low in each. On the same structures the error was 0.26 eV (77%) in HSE06-D3(BJ), 0.21 eV (62%) in rev-vdW-DF2, 0.19 eV (57%) in RPBE. An apparent activation energy of sticking is only a rough measure of the saddle's energy from the gas.", "In 94 random steps of this kind, a second search with two to four times the tries found a path more than 0.1 eV lower, or one with no barrier, in 6, where barriers averaged 1.0 eV. Six slower ones hadn't ended, and neither search can find a mechanism that wasn't among its routes.", "On our structures, mostly of non-metals, VASP's single points repeated 133 of r²SCAN+rVV10's barriers to 0.008 eV on average (1% of their mean size), and 159 reaction energies to 0.012 eV (1%). A finer k-mesh moved such values by under 0.01 eV on average (under 1%), and by 0.17 eV at most.", "Energies are electronic ones, extrapolated to no smearing, with no zero-point, thermal or entropy terms and no spin–orbit coupling. They hold for this slab and coverage, and the slab's size wasn't varied for this case."], "reacting_bonds": {"site_and_mechanism": "OH goes to the In atom and H to the P atom", "bonds_to_form": ["O125–In2", "H126–P3"], "bonds_to_break": ["O125–H126"]}, "outcome": "One saddle was found on the path.", "values": [{"quantity": "barrier", "definition": "The energy of the saddle less that of the adsorbed complex. The path itself starts 0.08 eV above the latter, and no barrier between those two was calculated.", "eV": {"r²SCAN+rVV10": 0.89, "HSE06-D3(BJ)": 0.97, "rev-vdW-DF2": 0.88, "RPBE": 0.87, "ωB97M-V": 1.06}, "agreement": "The slab's 4 methods with dispersion span 0.18 eV, or 20% of r²SCAN+rVV10's value.", "zero_point_term_to_add_eV": {"r²SCAN+rVV10": -0.17}}, {"quantity": "saddle's energy from the gas", "definition": "The energy of the saddle less that of the reactants apart. It's negative where the saddle lies below the gas's level.", "eV": {"r²SCAN+rVV10": 0.26, "HSE06-D3(BJ)": 0.41, "rev-vdW-DF2": 0.38, "RPBE": 0.66, "ωB97M-V": 0.47}, "agreement": "The slab's 4 methods with dispersion agree on the sign, and span 0.21 eV, or 81% of r²SCAN+rVV10's value. RPBE, without dispersion, has the same sign as r²SCAN+rVV10.", "zero_point_term_to_add_eV": {"r²SCAN+rVV10": -0.08}}, {"quantity": "reverse barrier", "definition": "The energy of the saddle less that of the path's end.", "eV": {"r²SCAN+rVV10": 0.73, "HSE06-D3(BJ)": 0.79, "rev-vdW-DF2": 0.72, "RPBE": 0.8, "ωB97M-V": 0.91}, "agreement": "The slab's 4 methods with dispersion span 0.19 eV, or 26% of r²SCAN+rVV10's value.", "zero_point_term_to_add_eV": {"r²SCAN+rVV10": -0.06}}, {"quantity": "adsorption energy", "definition": "The energy of the adsorbed complex less that of the reactants apart. It's negative where the gas binds, before it reacts. Only places near the reacting sites were searched.", "eV": {"r²SCAN+rVV10": -0.63, "HSE06-D3(BJ)": -0.56, "rev-vdW-DF2": -0.51, "RPBE": -0.21, "ωB97M-V": -0.59}, "agreement": "The slab's 4 methods with dispersion agree on the sign, and span 0.12 eV, or 19% of r²SCAN+rVV10's value. RPBE, without dispersion, has the same sign as r²SCAN+rVV10.", "zero_point_term_to_add_eV": {"r²SCAN+rVV10": 0.08}}, {"quantity": "reaction energy", "definition": "The energy of the path's end less that of the reactants apart. It's negative where the step releases energy. The product is the minimum in which this path ends, and may not be the lowest.", "eV": {"r²SCAN+rVV10": -0.48, "HSE06-D3(BJ)": -0.38, "rev-vdW-DF2": -0.34, "RPBE": -0.15, "ωB97M-V": -0.45}, "agreement": "The slab's 4 methods with dispersion agree on the sign, and span 0.14 eV, or 29% of r²SCAN+rVV10's value. RPBE, without dispersion, has the same sign as r²SCAN+rVV10.", "zero_point_term_to_add_eV": {"r²SCAN+rVV10": -0.03}}], "rate_constants": {"about": "log₁₀ of rates in s⁻¹ over one saddle at one site, by harmonic transition-state theory. Each takes its method's energies, and r²SCAN+rVV10's quantum vibrations of the atoms that the zero-point terms cover, with those under 50 cm⁻¹ raised to that. The spread is that of the methods with dispersion. It isn't the whole error, since tunnelling, other paths, anharmonic motion and the other atoms' entropy are left out. None is given where a barrier is too low for the theory, or from a molecule that the method binds by under 3kT. They haven't been checked against measurements, and aren't rates of growth or etching.", "tables": [{"of": "From the gas over the saddle. It's for a free site and an ideal gas at 1 Torr, and holds while adsorbed molecules mostly desorb again. None is given where they would mostly fill the site.", "rates": [{"celsius": 400, "log10_per_second": {"r²SCAN+rVV10": 1.3, "HSE06-D3(BJ)": 0.1, "rev-vdW-DF2": 0.4, "RPBE": -1.7, "ωB97M-V": -0.3}, "spread_in_decades": 1.6}, {"celsius": 550, "log10_per_second": {"r²SCAN+rVV10": 1.6, "HSE06-D3(BJ)": 0.6, "rev-vdW-DF2": 0.8, "RPBE": -0.9, "ωB97M-V": 0.3}, "spread_in_decades": 1.3}, {"celsius": 700, "log10_per_second": {"r²SCAN+rVV10": 1.8, "HSE06-D3(BJ)": 1.0, "rev-vdW-DF2": 1.2, "RPBE": -0.3, "ωB97M-V": 0.7}, "spread_in_decades": 1.1}]}, {"of": "From the adsorbed complex over the saddle. The molecule can desorb instead, so this doesn't rank gases by how readily they react.", "rates": [{"celsius": 400, "log10_per_second": {"r²SCAN+rVV10": 6.8, "HSE06-D3(BJ)": 6.1, "rev-vdW-DF2": 6.8, "RPBE": null, "ωB97M-V": 5.5}, "spread_in_decades": 1.3}, {"celsius": 550, "log10_per_second": {"r²SCAN+rVV10": 7.8, "HSE06-D3(BJ)": 7.3, "rev-vdW-DF2": 7.8, "RPBE": null, "ωB97M-V": 6.7}, "spread_in_decades": 1.1}, {"celsius": 700, "log10_per_second": {"r²SCAN+rVV10": 8.5, "HSE06-D3(BJ)": 8.1, "rev-vdW-DF2": 8.5, "RPBE": null, "ωB97M-V": 7.6}, "spread_in_decades": 0.9}]}, {"of": "Backwards from the path's end over the saddle.", "rates": [{"celsius": 400, "log10_per_second": {"r²SCAN+rVV10": 7.1, "HSE06-D3(BJ)": 6.7, "rev-vdW-DF2": 7.2, "RPBE": 6.5, "ωB97M-V": 5.7}, "spread_in_decades": 1.5}, {"celsius": 550, "log10_per_second": {"r²SCAN+rVV10": 8.0, "HSE06-D3(BJ)": 7.7, "rev-vdW-DF2": 8.1, "RPBE": 7.6, "ωB97M-V": 6.9}, "spread_in_decades": 1.2}, {"celsius": 700, "log10_per_second": {"r²SCAN+rVV10": 8.7, "HSE06-D3(BJ)": 8.4, "rev-vdW-DF2": 8.8, "RPBE": 8.3, "ωB97M-V": 7.7}, "spread_in_decades": 1.1}]}]}, "states": {"about": "All of these are r²SCAN+rVV10's, unless a key names another method. An atom's number is its place in the cell, and a bonded neighbour is any atom within about 1.3 times the sum of the covalent radii, which at a saddle can be a mere contact. Energies count from the surface before the step, with any arriving gas far away. An imaginary wavenumber is from DFT's curvature along a direction that the optimiser's model gave, so its size is a lower limit. Stiff vibrations are the harmonic ones above 1300 cm⁻¹, of the atoms around the reacting bonds alone. A slab's gap and edges are those of the whole thin slab at its k-points, surface states and underside included, so they aren't the material's own. Those points omit Γ, so they can overstate even the slab's gap, and serve only to compare states. Where a molecule has no bound empty level, its LUMO is a state of its box. The dipole is the whole cell's, and is positive where its positive end is on top.", "in_order": [{"state": "the surface before the step", "is": "a minimum", "bonded_neighbours_Å": {"In2": "P3 2.56, In11 2.82, In10 2.82", "P3": "In15 2.56, In14 2.56, In2 2.56"}, "bader_charges_e": {"In2": 0.45, "P3": -0.83}, "gap_eV": {"r²SCAN+rVV10": 1.38, "HSE06-D3(BJ)": 1.7}, "band_edges_from_the_vacuum_eV": {"r²SCAN+rVV10": {"highest_filled": -4.67, "lowest_empty": -3.29}, "HSE06-D3(BJ)": {"highest_filled": -4.77, "lowest_empty": -3.07}}, "dipole_e_Å": 0.25}, {"state": "the arriving gas", "is": "a molecule of H₂O", "lengths_Å": {"O125–H126": 0.96}, "stiff_vibrations_per_cm": [1642, 3812, 3915], "bonded_neighbours_Å": {"O125": "H126 0.96, H127 0.96", "H126": "O125 0.96"}, "bader_charges_e": {"O125": -1.14, "H126": 0.57}, "homo_lumo_gap_eV": {"r²SCAN+rVV10": 7.22, "HSE06-D3(BJ)": 7.97}}, {"state": "the adsorbed complex", "is": "a minimum off the path, the lowest that was found with the gas whole, which may lie at another site", "energy_eV": -0.63, "lengths_Å": {"O125–H126": 0.97, "O125–In9": 2.47, "H126–In9": 2.81}, "stiff_vibrations_per_cm": [1621, 3674, 3758], "bonded_neighbours_Å": {"In9": "O125 2.47, P29 2.58, P25 2.58, In10 2.88", "O125": "H126 0.97, H127 0.97, In9 2.47", "H126": "O125 0.97"}, "bader_charges_e": {"In9": 0.7, "O125": -1.18, "H126": 0.59, "sum over the atoms from the gas": 0.01}, "gap_eV": {"r²SCAN+rVV10": 1.38, "HSE06-D3(BJ)": 1.7}, "dipole_e_Å": 0.22, "other_bonds_since_the_reactants": "In9–O125 formed"}, {"state": "the path's start", "is": "a minimum", "energy_eV": -0.55, "lengths_Å": {"O125–In2": 2.45, "H126–P3": 2.71, "O125–H126": 0.97}}, {"state": "the saddle", "is": "a saddle", "energy_eV": 0.26, "lengths_Å": {"O125–In2": 2.14, "H126–P3": 1.57, "O125–H126": 1.49}, "angles_deg": {"H126–O125–In2": 81, "O125–H126–P3": 142}, "imaginary_wavenumber_per_cm": 841, "stiff_vibrations_per_cm": [1346, 3813], "bonded_neighbours_Å": {"In2": "O125 2.14, P3 2.66, In11 2.81, In10 2.82", "P3": "H126 1.57, In15 2.56, In14 2.56, In2 2.66", "O125": "H127 0.96, In2 2.14", "H126": "P3 1.57"}, "bader_charges_e": {"In2": 0.7, "P3": -0.77, "O125": -1.17, "H126": 0.19, "sum over the atoms from the gas": -0.43}, "gap_eV": {"r²SCAN+rVV10": 1.37, "HSE06-D3(BJ)": 1.71}, "dipole_e_Å": 0.21}, {"state": "the path's end", "is": "a minimum", "energy_eV": -0.48, "lengths_Å": {"O125–In2": 2.02, "H126–P3": 1.42, "O125–H126": 3.53}, "stiff_vibrations_per_cm": [2406, 3838], "bonded_neighbours_Å": {"In2": "O125 2.02, P3 2.70, In11 2.83, In10 2.84", "P3": "H126 1.42, In14 2.60, In15 2.60, In2 2.70", "O125": "H127 0.96, In2 2.02", "H126": "P3 1.42"}, "bader_charges_e": {"In2": 0.83, "P3": -0.13, "O125": -1.19, "H126": -0.49, "sum over the atoms from the gas": -1.14}, "gap_eV": {"r²SCAN+rVV10": 1.28, "HSE06-D3(BJ)": 1.62}, "dipole_e_Å": -0.02}]}, "structures": {"about": "Positions in Å of the reacting groups and the atoms that hold them, with the vacuum along +z. The slab is periodic in its plane, so two bonded atoms may be printed a cell apart. The minima and saddles are r²SCAN+rVV10's.", "the path's start": "In2 8.40 7.38 15.60; P3 8.39 9.96 15.80; In10 6.06 6.28 14.45; In11 10.73 6.31 14.44; In14 6.47 10.34 14.16; In15 10.32 10.32 14.16; O125 8.33 7.49 18.04; H126 8.28 8.46 18.06; H127 7.50 7.18 18.41", "the saddle": "In2 8.39 7.25 15.78; P3 8.40 9.90 15.58; In10 6.10 6.27 14.47; In11 10.68 6.31 14.45; In14 6.31 10.34 14.16; In15 10.49 10.33 14.16; O125 8.46 8.03 17.78; H126 8.38 9.32 17.04; H127 7.69 7.86 18.33", "the path's end": "In2 8.40 7.10 16.04; P3 8.38 9.75 15.52; In10 6.17 6.27 14.48; In11 10.62 6.31 14.47; In14 6.28 10.35 14.12; In15 10.49 10.32 14.11; O125 8.42 7.24 18.06; H126 8.40 10.50 16.72; H127 8.56 6.38 18.47"}, "run_times": ["relaxations with the learned potential PET-MAD and D3(BJ) (124 atoms): 37 s on 8 vCPUs (AMD EPYC).", "search for the step's paths with the learned potential PET-MAD and D3(BJ) (127 atoms): 2,217 s on 16 vCPUs (AMD EPYC).", "r²SCAN+rVV10 relaxation in our DFT code, with the learned potential PET-MAD choosing the steps, 4 runs (124 to 127 atoms): 105 to 295 s each on 16 vCPUs (AMD EPYC 9755, AMD EPYC 9R45, Intel Xeon).", "r²SCAN+rVV10 single point in our DFT code, with a search for lower electronic states, 7 runs (124 to 127 atoms): 172 to 364 s each on 16 vCPUs (AMD EPYC, AMD EPYC 9755, Intel Xeon).", "r²SCAN+rVV10 relaxation of a molecule in our DFT code, with the learned potential PET-MAD choosing the steps (3 atoms): 17 s on 8 vCPUs (AMD EPYC).", "r²SCAN+rVV10 single point of a molecule in our DFT code, with a search for lower electronic states (3 atoms): 13 s on 8 vCPUs (AMD EPYC).", "r²SCAN+rVV10 search for saddles and their ends in our DFT code, with the learned potential PET-MAD choosing the steps (127 atoms): 1,063 s on 16 vCPUs (AMD EPYC).", "rev-vdW-DF2 single point of a molecule in our DFT code, with a search for lower electronic states (3 atoms): 9 s on 8 vCPUs (AMD EPYC).", "RPBE single point of a molecule in our DFT code, with a search for lower electronic states (3 atoms): 5 s on 8 vCPUs (AMD EPYC).", "HSE06-D3(BJ) single point of a molecule in our DFT code, with a search for lower electronic states (3 atoms): 10 s on 8 vCPUs (AMD EPYC).", "ωB97M-V single point of a molecule in our DFT code, with a search for lower electronic states (3 atoms): 30 s on 8 vCPUs (AMD EPYC).", "rev-vdW-DF2 single point in our DFT code, with a search for lower electronic states (124 atoms): 224 s on 16 vCPUs (Intel Xeon).", "RPBE single point in our DFT code, with a search for lower electronic states (124 atoms): 166 s on 16 vCPUs (Intel Xeon).", "HSE06-D3(BJ) single point in our DFT code, with a search for lower electronic states (124 atoms): 3,131 s on 16 vCPUs (Intel Xeon).", "a run of our DFT code that needed more memory, 2 runs (124 to 127 atoms): 1,853 to 3,000 s each on 16 vCPUs (AMD EPYC 9755, Intel Xeon 6975P-C).", "ωB97M-V single point in our DFT code, with a search for lower electronic states (124 atoms): 5,031 s on 32 vCPUs (AMD EPYC 9755).", "rev-vdW-DF2 single points on 3 structures in our DFT code, with a search for lower electronic states (127 atoms): 674 s on 16 vCPUs (Intel Xeon).", "RPBE single points on 3 structures in our DFT code, with a search for lower electronic states (127 atoms): 587 s on 16 vCPUs (Intel Xeon).", "HSE06-D3(BJ) single points on 3 structures in our DFT code, with a search for lower electronic states (127 atoms): 8,376 s on 16 vCPUs (AMD EPYC 9755).", "ωB97M-V single points on 3 structures in our DFT code, with a search for lower electronic states (127 atoms): 8,577 s on 32 vCPUs (AMD EPYC).", "r²SCAN+rVV10 force constants by finite differences in our DFT code, 4 runs (124 to 127 atoms): 684 to 1,924 s each on 16 vCPUs (AMD EPYC, Intel Xeon, Intel Xeon 6975P-C).", "r²SCAN+rVV10 force constants by finite differences in our DFT code (3 atoms): 33 s on 8 vCPUs (AMD EPYC)."]}